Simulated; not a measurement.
{"formula": "AuInGa4", "space_group": "C2/m", "property": "relaxed structure and formation energy", "method": {"name": "r²SCAN", "program": "dft", "known_error": "On alloys and other crystals with few anions or none in our tests, it missed measured formation enthalpies by 0.05 eV per atom and volumes by 1.5% on average. Its competing phases and elements may have used any of our builds. Put on one zero, their energies agreed within 0.13 meV per atom in nine of ten, but about one magnetic run in fifty ended in another state."}, "notes": ["A learned potential took the relaxation's first steps, and DFT finished it. No distortion of lower symmetry was looked for, except any that an order of spins or orbitals brings, so the crystal may be unstable against one.", "The values with spin–orbit coupling rest on a further run, with no atom moved. All the others leave it out.", "The hull is built from a list of measured and predicted phases of these elements, in the same method. Most of those were relaxed by a learned potential and then loosely by DFT, which in a few left the potential's cell as it was.", "In our tests the cohesive energies of 22 transition metals missed by 0.4 eV per atom on average, and a compound carries its elements' errors in proportion.", "The states at the Fermi level are averaged over about 0.1 eV.", "A label such as Ga1 counts that element's sites, in the structure's order.", "The formation energy is relative to fcc Au, tetragonal In and α-Ga.", "Our list of phases has no other structure of this formula, so none was compared."], "values": {"formation_energy_eV_per_atom": -0.02, "energy_above_hull_meV_per_atom": 114, "cohesive_energy_eV_per_atom": 2.88, "band_gap_eV": 0.0, "states_at_fermi_level_per_eV_per_atom": 0.38, "unenhanced_sommerfeld_coefficient_mJ_per_K2_per_mol_of_atoms": 0.91, "density_g_per_cm3": 8.41, "volume_Å3_per_atom": 19.43, "magnetic_order": "none", "formation_energy_with_spin_orbit_eV_per_atom": -0.027, "band_gap_with_spin_orbit_eV": 0.0, "states_at_fermi_level_with_spin_orbit_per_eV_per_atom": 0.38, "dimensions_of_bonding": 3, "is_polar": false, "nearest_neighbours_Å": {"Ga–Ga": 2.6, "Au–Ga": 2.69, "Au–In": 2.87}, "neighbours": {"Au": "7 Ga (5 at 2.69 to 2.71 and 2 at 3.37 Å) and 3 In (2 at 2.87 and 1 at 2.92 Å)", "In": "3 Au (2 at 2.87 and 1 at 2.92 Å), 9 Ga at 3.07 to 3.41 Å and 2 In at 3.52 Å", "Ga1": "4 Ga (1 at 2.60, 2 at 2.72 and 1 at 2.74 Å), 2 Au at 2.71 Å and 2 In at 3.21 Å", "Ga2": "1 Au at 2.70 Å, 6 Ga (2 at 2.80, 2 at 2.91 and 2 at 2.92 Å) and 3 In (1 at 3.07 and 2 at 3.33 Å)", "Ga3": "6 Ga at 2.60 to 3.16 Å, 2 Au at 2.69 and 3.37 Å and 2 In at 3.19 and 3.41 Å"}, "lowest_mixture_of_other_formulas": [{"formula": "Ga", "share_of_atoms": 0.5}, {"formula": "AuGa2", "space_group": "Fm-3m", "share_of_atoms": 0.25, "formation_energy_eV_per_atom": -0.225, "structure_is_from": "the Materials Project"}, {"formula": "AuIn2", "space_group": "Fm-3m", "share_of_atoms": 0.25, "formation_energy_eV_per_atom": -0.312, "structure_is_from": "the Materials Project"}], "energy_above_that_mixture_meV_per_atom": 114}, "structure": {"cell": {"a": 14.444, "b": 5.345, "c": 6.313, "beta": 106.96}, "sites": [["Au", "4i", 0.1185, 0, 0.3434], ["In", "4i", 0.3105, 0, 0.6635], ["Ga", "4g", 0, 0.2566, 0], ["Ga", "4i", 0.2226, 0, 0.0514], ["Ga", "8j", 0.0984, 0.2569, 0.6928]], "relaxed_in": "r²SCAN", "before_relaxation": {"source": "a calculated one from the Alexandria database", "space_group": "C2/m", "cell": {"a": 14.441, "b": 5.385, "c": 6.572, "beta": 107.73}, "sites": [["Au", "4i", 0.1133, 0, 0.3458], ["In", "4i", 0.3062, 0, 0.6711], ["Ga", "4g", 0, 0.2568, 0], ["Ga", "4i", 0.2189, 0, 0.0579], ["Ga", "8j", 0.0924, 0.2566, 0.6874]]}}, "notes_on_the_results": {"notes": ["No moments survive from a start with parallel spins."]}, "run_times": {"relaxation_and_ground_state": ["The learned potential PET-MAD, first guess at the structure, which DFT may not use (12 atoms): 12 s on 4 vCPUs (AMD EPYC).", "r²SCAN single point, 2 runs (12 atoms): 15 s (162 k-points, light settings) and 17 s (48 k-points, spin-polarised) on 4 vCPUs (AMD EPYC).", "r²SCAN single point, 2 runs (12 atoms): 9 s (162 k-points, spin-polarised, light settings) and 14 s (420 k-points) on 16 vCPUs.", "r²SCAN relaxation, 2 runs (12 atoms): 24 s (420 k-points, 6 steps) and 30 s (200 k-points, 7 steps) on 16 vCPUs (AMD EPYC).", "r²SCAN single point with band energies (12 atoms, 200 k-points, bands at 258 k-points): 19 s on 16 vCPUs (AMD EPYC).", "r²SCAN single point with density of states (12 atoms, 100 k-points, 800-point k-mesh for the density of states): 12 s on 16 vCPUs (Intel Xeon).", "r²SCAN+SOC single point with density of states (12 atoms, 100 k-points, 800-point k-mesh for the density of states): 58 s on 16 vCPUs (AMD EPYC).", "Together these used 47 vCPU-minutes."]}}